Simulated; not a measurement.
{"formula": "Ag2In2TeSe3", "space_group": "C2", "property": "point defect", "of": {"defect": "Ag vacancy"}, "method": {"name": "r²SCAN+rVV10 supercell at one k-point, searched from several starting structures in PBEsol, corrected for its size, and set against HSE06's band edges", "program": "VASP 6.6.1, with our DFT code for the band edges and the permittivity, and pydefect 0.10.1 for the correction"}, "notes": ["The remaining notes are on the crystal's structure and ground state.", "r²SCAN+rVV10 puts Cu's and Ag's filled d levels too high, so such a compound's gap is typically 0.6 to 1.1 eV too narrow, and can close."], "caution": "Some of these results are doubtful; see the notes after them.", "values": {"host_band_gap_eV": 0.93, "stable_charges": [0, -1], "transition_levels": [{"charges": "0/-1", "above_valence_band_eV": 0.05, "below_conduction_band_eV": 0.88, "kind": "shallow acceptor"}], "formation_energy_with_fermi_level_at_valence_band_top_eV": {"0": 0.83, "-1": 0.88}, "formation_energy_with_fermi_level_in_mid_gap_eV": 0.41, "growth_for_these_energies": {"favours_the_defect": "most", "chemical_potentials_from_elements_at_0_K_eV": {"Ag": -0.12}, "in_equilibrium_with": ["the phases into which the crystal would decompose, in its place", "elemental Te", "solid Ag₂Te from our own calculations"]}, "opposite_growth": {"chemical_potentials_from_elements_at_0_K_eV": {"Ag": 0.0}, "in_equilibrium_with": ["the phases into which the crystal would decompose, in its place", "elemental Ag"], "adds_to_formation_energy_eV": 0.12}}, "structure": {"cell": {"a": 13.485, "b": 6.165, "c": 6.248, "beta": 116.81}, "sites": [["Ag", "4c", 0.1331, 0, 0.8679], ["In", "4c", 0.1272, 0.5196, 0.3848], ["Te", "2a", 0, 0.2526, 0], ["Se", "2b", 0, 0.7603, 0.5], ["Se", "4c", 0.2507, 0.2659, 0.7412]], "relaxed_in": "r²SCAN+rVV10", "starting_structure": "a calculated one from the Open Quantum Materials Database"}, "ground_state": {"method": "r²SCAN+rVV10", "program": "our DFT code", "energy_above_hull_meV_per_atom": 8, "magnetic_order": "none"}, "notes_on_the_results": {"notes": ["Charges from +1 to −1 were calculated, in a supercell of 48 atoms whose images lie 11.5 Å apart. There, at one mean-value k-point, away from Γ, VASP relaxed six defect structures with PBEsol, and then, with r²SCAN+rVV10, the best at each charge that the defect held. A relaxation stops, often at its first step in the second functional, once it is predicted to gain under 4 meV more in the first or 8 meV in the second, and that gain is counted. One that runs out of steps may have up to 50 meV left. The size correction (after Kumagai and Oba) uses a static permittivity of 10.2 to 10.9 by axis, from our DFT code's perturbation theory with r²SCAN. That functional gives this crystal a direct gap of only 0.44 eV, so the permittivity is a rough one, from a coarse k-mesh that avoids the points of high symmetry.", "Aligned by the mean electrostatic potential, HSE06's valence-band top lies 0.32 eV below r²SCAN+rVV10's, and its conduction-band bottom 0.22 eV above r²SCAN+rVV10's, whose gap is 0.39 eV with the supercell's settings. These values leave out spin–orbit coupling, which narrows the ground state's gap by 0.08 eV. Unless it is said below, a deep level stays put while those edges move, so its depth changes by that edge's shift.", "The level (0/−1) is shallow: no deeper state of its hole was found by a search that began in PBEsol, and a hydrogen-like model with a calculated band mass of 0.39 free-electron masses binds it by roughly 0.049 eV.", "At a charge of −1, its 3 nearest Se (at first 2.64 Å away) move about 0.2 Å inwards, and its nearest Te (at first 2.77 Å away) moves about 0.35 Å inwards.", "These energies put the crystal 8 meV per atom above its competing phases of other formulas, which is within the functional's error, so it is taken as level with them, which narrows the chemical potentials' range or fixes them.", "With the Fermi level less than 0.05 eV below the conduction-band bottom its energy is below zero, so it would form until it had pushed the Fermi level back."], "on_the_method": {"known_error": "This sort of defect wasn't checked systematically, but donors' levels deeper than 0.1 eV were 0.4 eV from measured ones on average, and anion vacancies' 0.6 eV; formation energies were 0.5 eV off for Schottky and Frenkel pairs, nearly all in halides, and a like calculation of neutral oxygen vacancies was 0.8 eV off."}}, "run_times": {"this_property": ["Our DFT code, r²SCAN single point, 2 runs (8 atoms): 10 s (36 k-points) and 22 s (180 k-points) on 4 vCPUs (AMD EPYC).", "Our DFT code, r²SCAN single point with band energies (8 atoms, 96 k-points, bands at 180 k-points): 14 s on 16 vCPUs (AMD EPYC).", "Our DFT code, r²SCAN single point with band energies, 3 runs (8 atoms, 96 k-points): from 13 s (bands at 6 k-points) to 16 s (bands at 15 k-points) on 4 vCPUs (AMD EPYC), summing to 43 s.", "Our DFT code, HSE06 single point with band energies (8 atoms, 75 k-points, bands at 1 k-point): 2.5 min on 16 vCPUs (AMD EPYC).", "Our DFT code, HSE06 single point (8 atoms, 75 k-points): 1.9 min on 16 vCPUs (AMD EPYC).", "Our DFT code, r²SCAN single point with band energies (8 atoms, 75 k-points, bands at 4 k-points): 13 s on 4 vCPUs (AMD EPYC).", "Our DFT code, r²SCAN DFPT permittivity and Born charges with their ground state (8 atoms, 32 k-points): 1.9 min on 16 vCPUs (AMD EPYC).", "Our DFT code, r²SCAN DFPT Γ-point phonons with their ground state (8 atoms, 32 k-points): 12 min on 16 vCPUs (AMD EPYC).", "pydefect, finite-size charge corrections, 5 runs: 2 s each on 4 vCPUs, summing to 10 s.", "Its runs, timed or not, include those on the perfect crystal, and any on an element, but not those behind its hull of competing phases."]}}